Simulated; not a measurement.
{"material": "amorphous SiO₂/largely crystalline HfO₂ with an oxide layer of Ba", "family": "dipole layers between amorphous silica and largely crystalline hafnia", "design": {"dopant": "Ba", "codopant": null, "share": 50}, "added_cations_1e14_per_cm2": {"Ba": 7.26}, "method": "Learned potentials made this structure. NEP89 quenched the two films, and PET-MAD relaxed them, and then, with every mass set to 25 u, melted the middle of the stack at 5000 K, held it at 3200 K for 4.5 ps, cooled it to 1400 K in 9 ps and then to 100 K, and relaxed it. r²SCAN at 500 eV (PAW, Γ point, dipole correction) then relaxed it for up to 12 steps, towards 0.12 eV/Å. Atoms tagged 0 stayed where the potentials put them, and those tagged 2 moved as one body. The undoped stacks' and crystalline oxides' values were calculated beforehand in the DFT code, with the same PAW files. A threshold shift is the vacuum step of a blank, which is the same stack with a layer of HfO₂, less this stack's.", "check_against_measurements": "This method missed its check: for six elements, differences between mean shifts were 0.32 V off, where 0.25 was allowed and predicting no change gives 0.44. That supports a large change's direction, and not its size. The other quantities are unchecked. No measured shift was compared for Ba.", "limits": "There is no silicon channel, gate metal or fixed charge, and the layer was put at the interface by hand. The potentials have no explicit long-range electrostatics. PET-MAD's energies favour large dipoles more than r²SCAN's do, so it probably exaggerates differences between layers. The slab's free faces can set its gap. The melt's height is fixed by an assumed volume for each oxide, which the added thickness mostly repeats.", "note": "This is one small glass. Its step scatters from glass to glass by 0.6 to 1.2 V, depending on the layer, so only the mean of many is a prediction. A state's shares are as the DFT code divides it among the atoms, and another division would give other shares.", "zero_of_the_shifts": "The blank only adds HfO₂ to HfO₂, which should shift nothing, yet its vacuum step lies 0.26 ± 0.05 V from that of the stack with no layer, for an unknown cause. So the zero of these shifts is unsure by about that much, and those from the blank were mostly more negative than the measured ones.", "threshold_shift_of_all_cells_V": {"mean": -1.329, "standard_error": 0.079, "cells": 126, "mean_from_the_stack_with_no_layer": -1.066}, "r2SCAN": {"vacuum_step_hafnia_less_silica_eV": 0.87, "slab_gap_eV": 3.306, "highest_filled_state_shares": {"O": 0.95, "Si": 0.0, "Hf": 0.05, "Ba": 0.0}, "lowest_empty_state_shares": {"O": 0.68, "Si": 0.3, "Hf": 0.0, "Ba": 0.02}, "threshold_shift_V": -2.497, "largest_force_left_eV_per_angstrom": 0.039, "dopants": {"Ba": {"effective_coordination_number": 5.5, "oxygen_bond_angstrom": 2.691, "share_of_its_oxygens_on_Si": 0.27, "share_of_its_oxygens_on_Hf": 0.79}}, "Si_O_Si_bridges": 45, "oxygens_on_one_Si": 6, "O_O_bonds": 0}, "structure_from_the_learned_potentials": {"cell_angstrom": [10.5, 10.5, 30.0], "elements": "O O O Si O Si Si Si O O O O O O Si O Si Si O O O O O O Si O Si O O Si Si Si O Si O O O Si Si O O O O O O O O Si O O O Si O Si O O O O O O Si O Si O Si O Si O Si O Si O O O O O O O Hf O O O O O O Hf Hf Hf O Hf O Hf O O Hf O O O O O O O O O O Hf O O Hf O O O O Hf O Hf Hf O O O O Hf O Hf O O Hf O O O Hf Hf O O Hf Hf Hf Hf O Hf Hf O O Hf Ba O Ba Ba Ba Ba O Ba O O O Ba O O Ba O", "tags": "1010001111111110011110001100010101011111001110111010111000000010011100001121121121221222111112221212112112221122111122222121122111112122222122211111111111111111", "positions_angstrom": [[5.166, 7.757, 11.581], [4.009, 0.845, 5.984], [0.192, 0.115, 11.334], [4.506, 9.771, 6.099], [3.148, 3.468, 6.451], [2.521, 4.906, 7.047], [3.238, 4.828, 10.011], [9.177, 2.972, 9.478], [4.718, 10.081, 12.501], [10.071, 6.408, 11.142], [7.795, 3.727, 13.425], [8.414, 10.136, 14.387], [1.986, 5.402, 10.898], [6.564, 8.158, 14.429], [4.852, 1.205, 12.681], [4.399, 2.02, 8.344], [7.486, 9.611, 6.29], [3.741, 1.806, 9.905], [3.607, 1.475, 13.71], [2.732, 0.489, 10.232], [7.182, 9.487, 12.124], [7.993, 0.663, 6.149], [10.472, 0.589, 6.533], [8.596, 8.468, 5.876], [5.707, 9.304, 11.531], [7.328, 6.535, 10.948], [9.773, 7.464, 6.432], [3.448, 8.718, 5.387], [9.188, 4.302, 8.561], [2.084, 0.871, 13.558], [3.411, 1.947, 7.046], [8.752, 7.311, 11.321], [0.634, 7.739, 5.542], [0.139, 1.676, 11.657], [2.069, 1.305, 7.704], [2.152, 9.929, 12.65], [1.317, 6.349, 13.304], [7.679, 8.917, 13.575], [0.748, 5.633, 11.996], [8.225, 3.426, 10.736], [2.666, 6.396, 6.339], [0.243, 10.16, 8.929], [9.066, 8.495, 10.252], [3.016, 3.232, 10.152], [10.265, 4.333, 12.417], [9.349, 5.873, 6.359], [5.734, 9.839, 10.017], [1.684, 9.986, 11.052], [1.312, 8.529, 10.363], [8.902, 1.745, 8.427], [4.799, 1.781, 11.156], [9.834, 4.478, 7.072], [4.71, 5.412, 10.57], [8.837, 3.527, 12.26], [0.043, 2.534, 10.28], [1.863, 9.152, 7.228], [10.144, 7.732, 8.008], [6.03, 9.548, 5.517], [9.42, 3.087, 6.267], [0.948, 4.583, 7.221], [9.185, 1.55, 6.827], [3.348, 5.159, 8.405], [5.743, 6.67, 10.482], [7.209, 9.273, 7.853], [2.166, 7.961, 6.113], [9.305, 1.941, 12.577], [10.43, 8.625, 9.366], [6.176, 1.582, 13.438], [1.078, 0.036, 7.589], [4.611, 9.432, 7.696], [5.838, 8.989, 8.651], [5.655, 7.423, 9.039], [3.412, 10.427, 20.526], [6.022, 6.029, 18.701], [1.676, 4.283, 24.56], [8.137, 4.382, 20.557], [8.464, 7.222, 19.847], [4.115, 0.774, 24.61], [7.864, 1.689, 14.494], [5.648, 4.279, 21.008], [1.711, 2.536, 22.603], [0.689, 2.892, 18.515], [1.675, 0.783, 24.556], [6.928, 7.778, 24.561], [8.91, 2.766, 15.794], [5.553, 4.277, 23.087], [0.304, 4.28, 23.085], [8.221, 6.026, 24.185], [8.397, 2.369, 18.98], [7.453, 3.159, 17.284], [3.195, 8.963, 15.747], [1.782, 6.032, 20.414], [5.835, 3.003, 18.653], [4.118, 4.276, 24.611], [5.552, 0.775, 23.088], [9.366, 0.779, 24.613], [1.937, 9.937, 18.285], [1.713, 9.528, 22.603], [7.289, 9.829, 19.666], [9.368, 4.278, 24.61], [9.68, 9.09, 18.565], [0.378, 7.891, 20.967], [9.684, 2.531, 22.795], [8.895, 7.531, 16.313], [3.693, 6.338, 16.844], [8.219, 9.526, 24.186], [9.689, 9.531, 22.797], [4.436, 2.526, 22.797], [5.277, 9.608, 20.197], [5.675, 7.768, 20.977], [6.963, 6.029, 22.601], [9.687, 6.028, 22.791], [0.441, 5.734, 18.93], [4.626, 4.827, 17.866], [2.642, 7.736, 19.663], [9.74, 7.129, 18.032], [8.218, 2.528, 24.187], [4.438, 9.525, 22.795], [6.964, 9.522, 22.604], [6.927, 4.28, 24.557], [1.677, 7.777, 24.554], [6.818, 2.726, 20.414], [1.714, 6.025, 22.598], [9.812, 4.006, 19.401], [1.04, 7.46, 17.063], [4.438, 6.026, 22.794], [0.302, 0.782, 23.087], [5.746, 1.016, 20.946], [0.048, 0.171, 20.679], [0.602, 4.332, 20.996], [1.718, 9.491, 20.271], [8.997, 9.186, 20.419], [9.369, 7.776, 24.607], [6.134, 4.394, 16.416], [0.304, 7.777, 23.082], [5.556, 7.775, 23.087], [2.968, 6.025, 24.183], [2.968, 2.528, 24.186], [4.118, 7.775, 24.611], [6.863, 6.056, 20.428], [2.969, 9.524, 24.185], [6.961, 2.526, 22.604], [6.924, 0.777, 24.557], [2.942, 8.205, 17.568], [7.769, 5.716, 15.057], [3.206, 5.022, 19.518], [0.479, 8.535, 14.778], [10.444, 0.853, 17.476], [3.98, 7.318, 14.198], [2.872, 2.553, 20.214], [4.764, 9.265, 18.285], [7.051, 9.248, 17.071], [8.847, 4.839, 17.71], [3.387, 3.352, 17.193], [6.828, 1.385, 16.215], [1.371, 4.592, 16.609], [1.444, 1.994, 12.542], [8.752, 7.773, 12.927], [4.032, 1.065, 16.537], [1.35, 0.671, 14.937]]}, "structure_after_r2SCAN": {"cell_angstrom": [10.5, 10.5, 30.0], "elements": "O O O Si O Si Si Si O O O O O O Si O Si Si O O O O O O Si O Si O O Si Si Si O Si O O O Si Si O O O O O O O O Si O O O Si O Si O O O O O O Si O Si O Si O Si O Si O Si O O O O O O O Hf O O O O O O Hf Hf Hf O Hf O Hf O O Hf O O O O O O O O O O Hf O O Hf O O O O Hf O Hf Hf O O O O Hf O Hf O O Hf O O O Hf Hf O O Hf Hf Hf Hf O Hf Hf O O Hf Ba O Ba Ba Ba Ba O Ba O O O Ba O O Ba O", "tags": "1010001111111110011110001100010101011111001110111010111000000010011100001121121121221222111112221212112112221122111122222121122111112122222122211111111111111111", "positions_angstrom": [[5.248, 7.733, 11.575], [4.009, 0.845, 5.984], [0.27, 0.14, 11.298], [4.506, 9.771, 6.099], [3.148, 3.468, 6.451], [2.521, 4.906, 7.047], [3.28, 4.818, 10.01], [9.194, 2.965, 9.466], [4.806, 10.075, 12.485], [10.142, 6.404, 10.991], [7.779, 3.708, 13.336], [8.609, 10.108, 14.258], [2.016, 5.388, 10.852], [6.77, 8.102, 14.381], [4.963, 1.198, 12.636], [4.399, 2.02, 8.344], [7.486, 9.611, 6.29], [3.799, 1.804, 9.908], [3.706, 1.545, 13.612], [2.789, 0.492, 10.173], [7.278, 9.44, 12.073], [7.993, 0.663, 6.149], [10.472, 0.589, 6.533], [8.596, 8.468, 5.876], [5.788, 9.28, 11.533], [7.39, 6.496, 10.877], [9.773, 7.464, 6.432], [3.448, 8.718, 5.387], [9.188, 4.302, 8.561], [2.196, 0.919, 13.484], [3.411, 1.947, 7.046], [8.813, 7.278, 11.245], [0.634, 7.739, 5.542], [0.213, 1.705, 11.604], [2.069, 1.305, 7.704], [2.256, 9.978, 12.583], [1.32, 6.298, 13.247], [7.849, 8.88, 13.506], [0.763, 5.621, 11.923], [8.208, 3.368, 10.686], [2.666, 6.396, 6.339], [0.243, 10.16, 8.929], [9.09, 8.509, 10.223], [3.074, 3.226, 10.165], [10.24, 4.351, 12.315], [9.349, 5.873, 6.359], [5.764, 9.826, 10.015], [1.752, 10.002, 11.015], [1.367, 8.544, 10.322], [8.902, 1.745, 8.427], [4.897, 1.765, 11.105], [9.834, 4.478, 7.072], [4.758, 5.396, 10.545], [8.832, 3.512, 12.198], [0.089, 2.553, 10.218], [1.863, 9.152, 7.228], [10.144, 7.732, 8.008], [6.03, 9.548, 5.517], [9.42, 3.087, 6.267], [0.948, 4.583, 7.221], [9.185, 1.55, 6.827], [3.348, 5.159, 8.405], [5.794, 6.651, 10.466], [7.209, 9.273, 7.853], [2.166, 7.961, 6.113], [9.37, 1.948, 12.496], [10.464, 8.622, 9.369], [6.294, 1.53, 13.383], [1.078, 0.036, 7.589], [4.611, 9.432, 7.696], [5.838, 8.989, 8.651], [5.655, 7.423, 9.039], [3.711, 10.448, 20.303], [6.384, 6.021, 18.436], [2.02, 4.267, 24.32], [8.455, 4.385, 20.32], [8.773, 7.229, 19.647], [4.458, 0.758, 24.37], [8.012, 1.643, 14.402], [5.967, 4.273, 20.763], [2.055, 2.52, 22.363], [1.006, 2.9, 18.278], [2.018, 0.767, 24.316], [7.271, 7.761, 24.32], [9.129, 2.774, 15.573], [5.896, 4.261, 22.846], [0.648, 4.263, 22.844], [8.564, 6.01, 23.944], [8.703, 2.364, 18.779], [7.732, 3.172, 17.116], [3.459, 8.953, 15.534], [2.097, 6.035, 20.191], [6.117, 3.008, 18.447], [4.461, 4.26, 24.37], [5.896, 0.759, 22.847], [9.709, 0.762, 24.372], [2.25, 9.963, 18.062], [2.057, 9.511, 22.362], [7.592, 9.806, 19.478], [9.712, 4.262, 24.37], [10.008, 9.098, 18.409], [0.699, 7.874, 20.726], [10.028, 2.514, 22.554], [9.226, 7.573, 16.153], [4.015, 6.373, 16.663], [8.562, 9.509, 23.946], [10.032, 9.515, 22.556], [4.779, 2.509, 22.557], [5.568, 9.599, 20.008], [5.988, 7.743, 20.736], [7.306, 6.012, 22.361], [10.03, 6.012, 22.551], [0.755, 5.719, 18.709], [4.935, 4.829, 17.654], [2.953, 7.748, 19.447], [10.063, 7.151, 17.871], [8.561, 2.512, 23.947], [4.781, 9.508, 22.554], [7.307, 9.506, 22.363], [7.271, 4.264, 24.317], [2.021, 7.76, 24.314], [7.136, 2.714, 20.202], [2.057, 6.008, 22.358], [10.134, 4.005, 19.188], [1.357, 7.461, 16.89], [4.781, 6.009, 22.554], [0.645, 0.765, 22.847], [6.062, 1.009, 20.703], [0.366, 0.186, 20.471], [0.946, 4.315, 20.751], [2.022, 9.503, 20.054], [9.294, 9.178, 20.259], [9.712, 7.76, 24.366], [6.439, 4.389, 16.195], [0.648, 7.761, 22.842], [5.899, 7.759, 22.847], [3.312, 6.009, 23.942], [3.311, 2.511, 23.945], [4.461, 7.759, 24.37], [7.168, 6.045, 20.196], [3.312, 9.508, 23.944], [7.304, 2.51, 22.364], [7.268, 0.76, 24.317], [3.241, 8.227, 17.379], [8.184, 5.678, 14.96], [3.517, 5.032, 19.275], [0.742, 8.544, 14.666], [10.682, 0.857, 17.32], [4.297, 7.153, 14.197], [3.212, 2.562, 20.02], [5.058, 9.277, 18.092], [7.349, 9.2, 16.956], [9.161, 4.832, 17.48], [3.714, 3.396, 16.891], [7.073, 1.345, 16.129], [1.657, 4.59, 16.397], [1.521, 2.037, 12.475], [8.883, 7.723, 12.836], [4.292, 1.04, 16.436], [1.482, 0.709, 14.864]]}, "run_times": ["melt and quench of 2 cells with the learned potential PET-MAD, 64 runs (160 atoms): 2,282 to 7,462 s each on 4 vCPUs (AMD EPYC, Intel Xeon).", "r²SCAN relaxation, 126 runs (160 atoms): 100 to 864 s each on 16 vCPUs (AMD EPYC, Intel Xeon).", "HSE06 single point, 4 runs (160 atoms): 441 to 710 s each on 16 vCPUs (AMD EPYC, Intel Xeon)."]}